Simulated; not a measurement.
{"formula": "Tl2Au4S3", "space_group": "Pmmn", "property": "band gap under pressure", "method": {"name": "r²SCAN, from cells of slightly less and more volume with the shape and atoms relaxed, at 0 K", "program": "dft", "known_error": "In our tests of r²SCAN on nine mostly stiff crystals without moments, the gap's dE/d ln V was on average 1.0 eV from the measured one and its dE/dP 7 meV per GPa, though a soft crystal's error per GPa can be many times that."}, "notes": ["The slopes leave out spin–orbit coupling, which can change them.", "The remaining notes are on the crystal's structure and ground state.", "The gap in r²SCAN is typically 20 to 30% too narrow, by our tests.", "With spin–orbit coupling a gap in r²SCAN is usually too narrow, so it needn't be nearer the real one than the gap without."], "caution": "The crystal's structure or ground state is in some doubt; see the notes after the results.", "structure": {"origin_choice": 2, "cell": {"a": 7.574, "b": 12.181, "c": 4.804}, "sites": [["Tl", "4f", 0.5257, 0.25, 0.2615], ["Au", "4c", 0, 0, 0], ["Au", "4e", 0.25, 0.0918, 0.5551], ["S", "2a", 0.25, 0.25, 0.8245], ["S", "4e", 0.25, 0.5568, 0.2487]], "relaxed_in": "r²SCAN", "starting_structure": "a measured one from the Crystallography Open Database"}, "values": {"gap_slope_with_pressure_meV_per_GPa": -53.1, "gap_slope_with_log_volume_eV": 1.41, "least_direct_gap_slope_with_log_volume_eV": 1.41, "hydrostatic_bulk_modulus_GPa": 26.6}, "ground_state": {"method": "r²SCAN", "program": "dft", "energy_above_hull_meV_per_atom": 0, "band_gap_eV": 1.34, "band_gap_with_spin_orbit_eV": 1.08, "magnetic_order": "none"}, "notes_on_the_results": {"notes": ["With 2% less and more volume (steps of 0.02 in ln V), and the shape and atoms relaxed, the pressure changes by +0.57 and −0.49 GPa, which is a bulk modulus of 26.6 GPa. Each 1% of volume changes a by 0.16%, b by 0.53% and c by 0.30%.", "The r²SCAN gap changes by −27 meV when squeezed and by +29 meV when stretched, so dE/d ln V is 1.41 eV and dE/dP is −53.1 meV per GPa.", "The gap stays direct, so the least direct gap has nearly the same slope.", "The remaining notes are on the crystal's structure and ground state.", "Its volume ends 6% larger than in the measured structure from which it began, which is beyond the usual error."]}, "run_times": {"this_property": ["r²SCAN relaxation in a fixed cell, 6 runs (18 atoms, 108 k-points): from 12 s (1 step) to 31 s (5 steps) on 16 vCPUs (AMD EPYC), summing to 2.2 min.", "r²SCAN single point with band energies (18 atoms, 24 k-points, bands at 24 k-points): 26 s on 4 vCPUs (AMD EPYC).", "r²SCAN single point with band energies, 2 runs (18 atoms, 24 k-points, bands at 24 k-points): 9 s each on 16 vCPUs (AMD EPYC).", "Together these used 41 vCPU-minutes."]}}